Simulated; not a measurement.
{"formula": "Na4TlY3O8", "space_group": "R-3m", "property": "electric field gradients and quadrupole couplings", "method": {"name": "r²SCAN", "program": "dft", "known_error": "In our tests on 74 crystals, 83 quadrupole couplings of various elements lay typically 10% from the measured ones, and within 25% four times in five, though small ones can be far off."}, "notes": ["The gradients are for atoms at rest. Vzz is the tensor's principal value of largest size. A coupling is the size of eQVzz/h, for the isotope's tabulated quadrupole moment Q (Stone, IAEA, INDC(NDS)-0833, 2021). A site's number counts its element's sites in the structure's order.", "Spin–orbit coupling is left out, which can move the gradients at and beside Tl. In our tests it moved some heavy elements' by next to nothing, and Bi's in Bi₂Se₃ by over half.", "We haven't compared a gradient at Tl with measurement, so the known error doesn't cover it.", "The remaining notes are on the crystal's structure and ground state.", "The gap in r²SCAN is typically 20 to 30% too narrow, by our tests."], "caution": "Some of these results are doubtful; see the notes after them.", "structure": {"cell": {"a": 6.77, "c": 16.578}, "sites": [["Na", "3a", 0, 0, 0], ["Na", "9e", 0.5, 0, 0], ["Tl", "3b", 0, 0, 0.5], ["Y", "9d", 0.5, 0, 0.5], ["O", "6c", 0, 0, 0.2367], ["O", "18h", 0.164, 0.836, 0.093]], "relaxed_in": "r²SCAN", "starting_structure": "a calculated one from the Alexandria database"}, "values": {"sites": {"Na1": {"Vzz_1e21_V_per_m2": -0.105, "asymmetry": 0.0, "Vzz_axis": "along c", "isotope": "23Na", "quadrupole_coupling_size_MHz": 0.265, "highest_NQR_line_MHz": 0.133}, "Na2": {"Vzz_1e21_V_per_m2": 0.21, "asymmetry": 0.93, "Vzz_axis": "at 76° to its shortest bond (to O)", "isotope": "23Na", "quadrupole_coupling_size_MHz": 0.537, "highest_NQR_line_MHz": 0.304}, "Tl": {"Vzz_1e21_V_per_m2": 8.71, "asymmetry": 0.0}, "Y": {"Vzz_1e21_V_per_m2": 5.72, "asymmetry": 0.52}, "O1": {"Vzz_1e21_V_per_m2": 0.39, "asymmetry": 0.0, "isotope": "17O", "quadrupole_coupling_size_MHz": 0.24, "highest_NQR_line_MHz": 0.072}, "O2": {"Vzz_1e21_V_per_m2": 6.15, "asymmetry": 0.04, "isotope": "17O", "quadrupole_coupling_size_MHz": 3.81, "highest_NQR_line_MHz": 1.14}}}, "ground_state": {"method": "r²SCAN", "program": "dft", "energy_above_hull_meV_per_atom": 23, "magnetic_order": "none"}, "notes_on_the_results": {"notes": ["Where the asymmetry is near 1, Vzz's sign and axis say little."]}, "run_times": {"this_property": ["r²SCAN single point with electric field gradients (16 atoms, 6×6×6 k-mesh): 11 s on 4 vCPUs (Intel Xeon)."]}}